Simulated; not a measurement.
{"formula": "MgZnO2", "space_group": "P3m1", "property": "point defect", "of": {"defect": "F on O's site", "site": ["O", "1a", 0, 0, 0.6131]}, "method": {"name": "r²SCAN supercell at one k-point, searched from several starting structures in PBEsol, corrected for its size, and set against HSE06's band edges", "program": "VASP 6.6.1, with our DFT code for the band edges and the permittivity, and pydefect 0.10.1 for the correction", "known_error": "Twenty donors' levels were 0.15 eV from measured ones on average, but the seven deeper than 0.1 eV were 0.4 off and the worst 1.4; formation energies were 0.5 eV off for Schottky and Frenkel pairs, nearly all in halides, and a like calculation of neutral oxygen vacancies was 0.8 eV off."}, "notes": ["The remaining notes are on the crystal's structure and ground state.", "The gap of an oxide of Zn, Cd, In or tetravalent Sn in r²SCAN is often half the real one."], "caution": "Some of these results are doubtful; see the notes after them.", "structure": {"cell": {"a": 3.261, "c": 5.128}, "sites": [["Mg", "1a", 0, 0, 0], ["Zn", "1b", "1/3", "2/3", 0.4939], ["O", "1a", 0, 0, 0.6131], ["O", "1b", "1/3", "2/3", 0.1078]], "relaxed_in": "r²SCAN", "starting_structure": "a calculated one from the Materials Project"}, "values": {"host_band_gap_eV": 3.54, "stable_charges": [1, 0], "transition_levels": [{"charges": "+1/0", "above_valence_band_eV": 3.46, "below_conduction_band_eV": 0.08, "kind": "shallow donor"}], "formation_energy_with_fermi_level_at_valence_band_top_eV": {"+1": -1.94, "0": 1.52, "-1": 5.67}, "formation_energy_with_fermi_level_in_mid_gap_eV": -0.17, "growth_for_these_energies": {"favours_the_defect": "most", "chemical_potentials_from_elements_at_0_K_eV": {"F": -4.42, "O": -3.27}, "in_equilibrium_with": ["the phases into which the crystal would decompose, in its place", "elemental Zn", "solid MgF₂ from the Materials Project"]}}, "ground_state": {"method": "r²SCAN", "program": "our DFT code", "energy_above_hull_meV_per_atom": 53, "magnetic_order": "none"}, "notes_on_the_results": {"notes": ["Charges from +1 to −1 were calculated, in a supercell of 72 atoms whose images lie 9.8 Å apart. There, at one mean-value k-point, away from Γ, VASP relaxed ten defect structures with PBEsol, and then, with r²SCAN, the best at each charge that the defect held. A relaxation stops, often at its first step in the second functional, once it is predicted to gain under 4 meV more in the first or 8 meV in the second, and that gain is counted. One that runs out of steps may have up to 50 meV left. The size correction (after Kumagai and Oba) uses a static permittivity of 7.0 to 7.5 by axis. Of two sites it is on the one that is lowest at a charge of +1, by 0.02 eV in PBEsol. Its other charges were started only there, and on another site its levels may differ.", "Aligned by the mean electrostatic potential, HSE06's valence-band top lies 0.92 eV below r²SCAN's, and its conduction-band bottom 0.30 eV above r²SCAN's, whose gap is 2.31 eV with the supercell's settings. Unless it is said below, a deep level stays put while those edges move, so its depth changes by that edge's shift.", "The level (+1/0) is shallow: no deeper state of its electron was found by a search that began in PBEsol, and a hydrogen-like model with a calculated band mass of 0.29 free-electron masses binds it by roughly 0.076 eV. No negative state was found to be stable in the gap (though the crossing (+1/−1) lies only 0.27 eV inside the conduction band).", "At a charge of +1, it has 1 Mg at 2.02 Å and 3 Zn at 2.22 Å, where O had 1 Mg at 1.98 Å and 3 Zn at 1.98 Å.", "At a charge of −1 it or the atoms near it can rearrange, but the best such structure that was found misses being stable by 0.62 eV where it comes nearest: it has 3 Mg at 1.95 to 2.16 Å and 2 Zn at 2.33 to 2.36 Å, where O had 1 Mg at 1.98 Å and 3 Zn at 1.98 Å (of which 1 Zn is now 3.45 Å away), and lies 1.8 Å off the site.", "These energies put the crystal 53 meV per atom above its competing phases of other formulas, so it is taken as level with them, which narrows the chemical potentials' range or fixes them.", "At a charge of −1 the extra electrons spread widely from each of the search's usual starting structures that settled in PBEsol, whose conduction band lies too low. So four distorted starting structures were relaxed again at a k-point where that band lies 1.31 eV higher. The lowest structure that kept those electrons localised was relaxed in r²SCAN at the usual k-point, and kept them there too.", "F₂ and O₂ are taken as no richer than at 1000 K and 1 bar, and all else is at 0 K. With the Fermi level less than 1.94 eV above the valence-band top its energy is below zero, so it would form until it had pushed the Fermi level back. No growth is in equilibrium with so unstable a crystal. Its own atoms' chemical potentials are on average 0.05 eV higher than those that are used, and one element's may be several times that, which would shift the formation energies, but not the levels.", "Only the nearest neighbours are listed, so longer bonds may be left out. HSE06 often makes so wide a gap too narrow, by a few tenths of an eV or, in the widest, by over 2 eV, so levels may lie further from one edge or both than is given, and one just inside the true gap may be missed. The edges' error also passes into the formation energies of charged states, and of those with a shallow or localised carrier.", "Another form of this crystal is 3 meV per atom lower, so this one may be unstable to a distortion that this supercell can't hold."]}, "run_times": {"this_property": ["Our DFT code, r²SCAN single point (4 atoms, 240 k-points): 5 s on 4 vCPUs (AMD EPYC).", "Our DFT code, HSE06 single point (4 atoms, 240 k-points): 8 s on 16 vCPUs (AMD EPYC).", "Our DFT code, r²SCAN single point with band energies (4 atoms, 450 k-points, bands at 4 k-points): 6 s on 4 vCPUs (AMD EPYC).", "Our DFT code, r²SCAN DFPT Γ-point phonons, permittivity and Born charges with their ground state (4 atoms, 384 k-points, further k-points of its own for the field's response): 30 s on 4 vCPUs (Intel Xeon Platinum 8488C).", "pydefect, finite-size charge corrections, 10 runs: 2 to 3 s each on 4 vCPUs, summing to 21 s.", "Its runs, timed or not, include those on the perfect crystal, and any on an element, but not those behind its hull of competing phases."]}}